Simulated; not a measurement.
{"formula": "Rb2CuRhF6", "space_group": "Fm-3m", "property": "spin–orbit splittings at the band edges", "method": {"name": "r²SCAN with spin–orbit coupling", "program": "dft", "known_error": "In our tests on 11 semiconductors with no atom heavier than tellurium, r²SCAN's split-off energies were typically 5% under the measured ones (in Carrier and Wei, arXiv:cond-mat/0403409), while its gaps are usually too narrow, and its spin splittings have had only one test against measurement (Sakano et al., arXiv:1205.3005)."}, "notes": ["The bands, and so the gap, were made self-consistent with spin–orbit coupling, with no atom moved.", "The crystal has an inversion, which with time reversal keeps every level twofold, so no band's spins are split.", "Coordinates of k are in the reciprocal axes of the conventional cell.", "The remaining notes are on the crystal's structure and ground state.", "r²SCAN puts Cu's and Ag's filled d levels too high, so such a compound's gap is typically 1 to 2 eV too narrow, and can close."], "values": {"r²SCAN_gap_without_the_coupling_eV": 0.76, "r²SCAN_gap_with_the_coupling_eV": 0.75, "valence_top_at": "near k = (0.5, 0.5, 0.33)", "conduction_bottom_at": "X", "valence_spin_splitting_meV": 0, "valence_spin_splitting_coefficient_α_eV_Å": 0, "conduction_spin_splitting_meV": 0, "conduction_spin_splitting_coefficient_α_eV_Å": 0}, "structure": {"cell": {"a": 8.309}, "sites": [["Rb", "8c", 0.25, 0.25, 0.25], ["Cu", "4a", 0, 0, 0], ["Rh", "4b", 0.5, 0.5, 0.5], ["F", "24e", 0.254, 0, 0]], "relaxed_in": "r²SCAN", "starting_structure": "a calculated one from the Alexandria database"}, "ground_state": {"method": "r²SCAN", "program": "dft", "energy_above_hull_meV_per_atom": 39, "magnetic_order": "none"}, "notes_on_the_results": {"notes": ["Without the coupling, neither edge is a threefold level that lies clear of the other bands, so no split-off energy is given."]}, "run_times": {"this_property": ["r²SCAN+SOC single point with band energies (10 atoms, 5×5×5 k-mesh, with a search for the band edges over many further k-points): 9 s on 16 vCPUs (Intel Xeon)."]}}